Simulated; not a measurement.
{"formula": "ZrGeTe4", "space_group": "Cmc2_1", "property": "large polarons", "method": {"name": "r²SCAN+rVV10, by Fröhlich's model and Feynman's solution of it, from the band masses, the Born charges and the vibrations at Γ, with the response to a field in r²SCAN", "program": "dft", "known_error": "In our tests on six simple semiconductors and halides, the electrons' coupling lay within 20% of the value that follows from measurements in five (listed by Devreese, arXiv:cond-mat/0004497) and was half of it in CuCl (whose measured phonon we took from memory), and holes, edges of d or f bands and compounds of Pb, Bi or Po weren't tested."}, "notes": ["Spin–orbit coupling is left out. Where an edge is made of the levels of Te, other than s levels, it can change that carrier's mass severalfold, and the other values change with the mass.", "Masses are in electron masses, at the polar phonons' energy from each band edge, and α is the Fröhlich coupling. The model leaves out short-range forces, which can trap a carrier whatever its α.", "Here k is in the reciprocal vectors of the cell that is given."], "caution": "Some of these results are doubtful; see the notes after them.", "structure": {"cell": {"a": 4.007, "b": 16.194, "c": 11.078}, "sites": [["Zr", "4a", 0, 0.1529, 0], ["Ge", "4a", 0, 0.2716, 0.1911], ["Te", "4a", 0, 0.1208, 0.7264], ["Te", "4a", 0, 0.2217, 0.4233], ["Te", "4a", 0, 0.3994, 0.6859], ["Te", "4a", 0, 0.4815, 0.4698]], "relaxed_in": "r²SCAN+rVV10", "starting_structure": "a measured one from the Crystallography Open Database"}, "values": {"electron_frohlich_coupling": 0.238, "electron_polaron_binding_meV": 3.9, "electron_polaron_mass_m_e": 0.37, "hole_frohlich_coupling": 0.276, "hole_polaron_binding_meV": 4.6, "hole_polaron_mass_m_e": 0.41, "mean_longitudinal_polar_phonon_meV": 16}, "ground_state": {"method": "r²SCAN+rVV10", "program": "dft", "energy_above_hull_meV_per_atom": 0, "magnetic_order": "none"}, "notes_on_the_results": {"notes": ["ε∞ is 13.50 and ε₀ is 16.7, and 1/ε∞ − 1/ε₀, as a mean over directions, is 0.0135. The longitudinal polar modes that screen most lie between 8 and 24 meV.", "Electrons, at the zone-boundary point k = (0, 0, 0.5): the conductivity mass is 0.35, and α uses ⟨√m⟩² = 0.36, over 2 bands. Summed over the polar modes, α is 0.24, and with a mean phonon of 16 meV the length √(ħ/2mω) is 25.5 Å. The polaron is bound by 3.9 meV, and its mass is 0.37. Another valley at the zone-boundary point k = (0, 1, 0), 0.09 eV further from the gap, is left out.", "Holes, at the zone-boundary point k = (0, 1, 0): the conductivity mass is 0.39, and α uses ⟨√m⟩² = 0.44. Summed over the polar modes, α is 0.28, and with a mean phonon of 17 meV the length √(ħ/2mω) is 22.8 Å. The polaron is bound by 4.6 meV, and its mass is 0.41. With the band's anisotropy, the coupling is taken to add to the polaron's mass as α = 0.32 would in a round band. By direction and band, the masses run from about 0.19 to 0.98 or more, so one mass stands for them only roughly.", "With so narrow a calculated gap, ε∞ and a light band's mass can be far off, and the polarons' values with them.", "The remaining notes are on the crystal's structure and ground state.", "In r²SCAN+rVV10, a gap as narrow as this crystal's is often half the real one, or less."]}, "run_times": {"this_property": ["r²SCAN+rVV10 finite-difference Γ-point phonons with their ground state (12 atoms, 120 k-points): 5.0 min on 16 vCPUs (AMD EPYC).", "r²SCAN DFPT permittivity and Born charges with their ground state (12 atoms, 120 k-points, further k-points of its own for the field's response): 2.6 min on 16 vCPUs (AMD EPYC).", "r²SCAN+rVV10 single point with band energies, 2 runs (12 atoms, 81 k-points, bands at 56 k-points): 17 to 22 s each on 16 vCPUs (AMD EPYC).", "r²SCAN+rVV10 single point with band energies, 2 runs (12 atoms, 81 k-points, bands at 4 k-points): 22 to 25 s each on 4 vCPUs (AMD EPYC).", "Together these used 2.2 vCPU-hours."]}}